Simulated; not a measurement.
{"series": "The ions of WF₂₋ₙClₙ, in the gas", "what_changes": "the number of F ligands that Cl replaces, n", "about": "These values are gathered from the members' own records, and the series may have further members that aren't given here. A pair of members is compared in the methods that have both. The methods disagree on it if two put it in opposite orders, each by more than any stated margin, and it's otherwise too close to tell if one is within that margin. Signs are counted likewise. A percentage is null where the mean size is within the margin. Agreement between methods doesn't show that they're right.", "quantities": [{"quantity": "the vertical ionisation energy, in eV", "methods_and_checks": ["Single points in PySCF, in a triple-zeta basis with diffuse functions (quadruple zeta for CCSD(T)), on ωB97X-D3(BJ) structures, with a shared spin–orbit shift and, unless the value is vertical, zero-point energy. A member may never have been made. The check that follows covers only the members that are marked as within it. On 24 measured vertical ionisation energies of transition metals' compounds (d⁰ and d¹⁰ halides and oxides, metallocenes and two carbonyls), ωB97M-V is off by a mean of 0.22 eV (2.3%), which passes the limit of 5% that was set beforehand, as do its trends."], "members": [{"member": "WF2", "note": "The methods disagree on the spin of WF2: the singlet is lower in r²SCAN-D4, by up to 0.13 eV. The relaxed WF2 is taken as the triplet in every method. The methods disagree on the spin of WF2: the quintet is lower in r²SCAN-D4, by up to 0.09 eV. The relaxed WF2 is taken as the triplet in every method.", "ωB97M-V": 8.87, "PBE0-D3(BJ)": 8.48, "r²SCAN-D4": 8.24, "B2GP-PLYP-D3(BJ)": 8.66, "CCSD(T)": 8.62}, {"member": "WFCl", "note": "The methods disagree on the spin of WFCl: the quintet is lower in PBE0-D3(BJ) and r²SCAN-D4, by up to 0.44 eV. The relaxed WFCl is taken as the triplet in every method. The methods disagree on the spin of WFCl: the singlet is lower in r²SCAN-D4, by up to 0.13 eV. The relaxed WFCl is taken as the triplet in every method. Its own record has more doubts.", "ωB97M-V": 8.61, "PBE0-D3(BJ)": 8.18, "r²SCAN-D4": 7.92, "B2GP-PLYP-D3(BJ)": 8.38, "CCSD(T)": 8.34}, {"member": "WCl2", "note": "The triplet of WCl2 lies too close to its quintet to be sure of its spin.", "ωB97M-V": 8.3, "PBE0-D3(BJ)": 8.29, "r²SCAN-D4": 8.16, "B2GP-PLYP-D3(BJ)": 8.17, "CCSD(T)": 8.21}], "agreement": {"margin": 0.05, "all methods": {"on_each_member's_sign": {"agree": 3, "disagree": 0}, "on_each_pair's_order": {"agree": 2, "disagree": 1}}, "PBE0-D3(BJ) against ωB97M-V": {"on_each_member's_sign": {"agree": 3, "disagree": 0}, "on_each_pair's_order": {"agree": 2, "disagree": 1}, "mean_difference": -0.277, "mean_absolute_difference_as_percent_of_the_mean_size": 3.2, "mean_absolute_difference_in_changes_between_members_as_percent_of_their_mean_size": 73.7}, "r²SCAN-D4 against ωB97M-V": {"on_each_member's_sign": {"agree": 3, "disagree": 0}, "on_each_pair's_order": {"agree": 2, "disagree": 1}, "mean_difference": -0.487, "mean_absolute_difference_as_percent_of_the_mean_size": 5.7, "mean_absolute_difference_in_changes_between_members_as_percent_of_their_mean_size": 96.5}, "B2GP-PLYP-D3(BJ) against ωB97M-V": {"on_each_member's_sign": {"agree": 3, "disagree": 0}, "on_each_pair's_order": {"agree": 3, "disagree": 0}, "mean_difference": -0.19, "mean_absolute_difference_as_percent_of_the_mean_size": 2.2, "mean_absolute_difference_in_changes_between_members_as_percent_of_their_mean_size": 17.5}, "CCSD(T) against ωB97M-V": {"on_each_member's_sign": {"agree": 3, "disagree": 0}, "on_each_pair's_order": {"agree": 3, "disagree": 0}, "mean_difference": -0.203, "mean_absolute_difference_as_percent_of_the_mean_size": 2.4, "mean_absolute_difference_in_changes_between_members_as_percent_of_their_mean_size": 31.6}}}, {"quantity": "the adiabatic ionisation energy, in eV", "methods_and_checks": ["Single points in PySCF, in a triple-zeta basis with diffuse functions (quadruple zeta for CCSD(T)), on ωB97X-D3(BJ) structures, with a shared spin–orbit shift and, unless the value is vertical, zero-point energy. A member may never have been made. Each ion has the lowest form that any start reached. Other isomers weren't searched for, and may lie lower. The check that follows covers only the members that are marked as within it. On 23 measured adiabatic ionisation energies of transition metals' compounds (small oxides, carbonyls, Cp compounds and three monofluorides), ωB97M-V is off by a mean of 0.22 eV (2.9%), which passes the limit of 5% that was set beforehand, as do its trends."], "members": [{"member": "WF2", "note": "The methods disagree on the spin of WF2: the singlet is lower in r²SCAN-D4, by up to 0.13 eV. The relaxed WF2 is taken as the triplet in every method. The methods disagree on the spin of WF2: the quintet is lower in r²SCAN-D4, by up to 0.09 eV. The relaxed WF2 is taken as the triplet in every method.", "ωB97M-V": 8.76, "PBE0-D3(BJ)": 8.36, "r²SCAN-D4": 8.12, "B2GP-PLYP-D3(BJ)": 8.57, "CCSD(T)": 8.54}, {"member": "WFCl", "note": "The methods disagree on the spin of WFCl: the quintet is lower in PBE0-D3(BJ) and r²SCAN-D4, by up to 0.44 eV. The relaxed WFCl is taken as the triplet in every method. The methods disagree on the spin of WFCl: the singlet is lower in r²SCAN-D4, by up to 0.13 eV. The relaxed WFCl is taken as the triplet in every method.", "ωB97M-V": 8.48, "PBE0-D3(BJ)": 8.06, "r²SCAN-D4": 7.82, "B2GP-PLYP-D3(BJ)": 8.29, "CCSD(T)": 8.27}, {"member": "WCl2", "note": "The triplet of WCl2 lies too close to its quintet to be sure of its spin.", "ωB97M-V": 8.04, "PBE0-D3(BJ)": 8.02, "r²SCAN-D4": 7.92, "B2GP-PLYP-D3(BJ)": 7.91, "CCSD(T)": 7.98}], "agreement": {"margin": 0.05, "all methods": {"on_each_member's_sign": {"agree": 3, "disagree": 0}, "on_each_pair's_order": {"agree": 2, "disagree": 1}}, "PBE0-D3(BJ) against ωB97M-V": {"on_each_member's_sign": {"agree": 3, "disagree": 0}, "on_each_pair's_order": {"agree": 2, "disagree": 0, "too_close_to_tell": 1}, "mean_difference": -0.28, "mean_absolute_difference_as_percent_of_the_mean_size": 3.3, "mean_absolute_difference_in_changes_between_members_as_percent_of_their_mean_size": 55.6}, "r²SCAN-D4 against ωB97M-V": {"on_each_member's_sign": {"agree": 3, "disagree": 0}, "on_each_pair's_order": {"agree": 2, "disagree": 1}, "mean_difference": -0.473, "mean_absolute_difference_as_percent_of_the_mean_size": 5.6, "mean_absolute_difference_in_changes_between_members_as_percent_of_their_mean_size": 75.0}, "B2GP-PLYP-D3(BJ) against ωB97M-V": {"on_each_member's_sign": {"agree": 3, "disagree": 0}, "on_each_pair's_order": {"agree": 3, "disagree": 0}, "mean_difference": -0.17, "mean_absolute_difference_as_percent_of_the_mean_size": 2.0, "mean_absolute_difference_in_changes_between_members_as_percent_of_their_mean_size": 8.3}, "CCSD(T) against ωB97M-V": {"on_each_member's_sign": {"agree": 3, "disagree": 0}, "on_each_pair's_order": {"agree": 3, "disagree": 0}, "mean_difference": -0.163, "mean_absolute_difference_as_percent_of_the_mean_size": 1.9, "mean_absolute_difference_in_changes_between_members_as_percent_of_their_mean_size": 22.2}}}, {"quantity": "the adiabatic electron affinity, in eV", "methods_and_checks": ["Single points in PySCF, in a triple-zeta basis with diffuse functions (quadruple zeta for CCSD(T)), on ωB97X-D3(BJ) structures, with a shared spin–orbit shift and, unless the value is vertical, zero-point energy. A member may never have been made. Each ion has the lowest form that any start reached. Other isomers weren't searched for, and may lie lower. The check that follows covers only the members that are marked as within it. On 36 measured adiabatic electron affinities of transition metals' compounds (mostly oxides and carbonyls, with only two halides), ωB97M-V is off by a mean of 0.20 eV (9.8%), which passes the limit of 12% that was set beforehand, as do its trends."], "members": [{"member": "WF2", "note": "The methods disagree on the spin of WF2: the singlet is lower in r²SCAN-D4, by up to 0.13 eV. The relaxed WF2 is taken as the triplet in every method. The methods disagree on the spin of WF2: the quintet is lower in r²SCAN-D4, by up to 0.09 eV. The relaxed WF2 is taken as the triplet in every method. Its own record has more doubts.", "ωB97M-V": 0.95, "PBE0-D3(BJ)": 1.06, "r²SCAN-D4": 1.07, "B2GP-PLYP-D3(BJ)": 0.96, "CCSD(T)": 1.07}, {"member": "WFCl", "note": "The methods disagree on the spin of WFCl: the quintet is lower in PBE0-D3(BJ) and r²SCAN-D4, by up to 0.44 eV. The relaxed WFCl is taken as the triplet in every method. The methods disagree on the spin of WFCl: the singlet is lower in r²SCAN-D4, by up to 0.13 eV. The relaxed WFCl is taken as the triplet in every method. Its own record has more doubts.", "ωB97M-V": 1.54, "PBE0-D3(BJ)": 1.63, "r²SCAN-D4": 1.65, "B2GP-PLYP-D3(BJ)": 1.54, "CCSD(T)": 1.65}, {"member": "WCl2", "note": "The methods disagree on the spin of WCl2⁻: the sextet is lower in PBE0-D3(BJ) and r²SCAN-D4, by up to 0.41 eV. The relaxed WCl2⁻ is taken as the quartet in every method. The triplet of WCl2 lies too close to its quintet to be sure of its spin.", "ωB97M-V": 2.15, "PBE0-D3(BJ)": 1.78, "r²SCAN-D4": 1.65, "B2GP-PLYP-D3(BJ)": 2.03, "CCSD(T)": 2.07}], "agreement": {"margin": 0.05, "all methods": {"on_each_member's_sign": {"agree": 3, "disagree": 0}, "on_each_pair's_order": {"agree": 2, "disagree": 0, "too_close_to_tell": 1}}, "PBE0-D3(BJ) against ωB97M-V": {"on_each_member's_sign": {"agree": 3, "disagree": 0}, "on_each_pair's_order": {"agree": 3, "disagree": 0}, "mean_difference": -0.0567, "mean_absolute_difference_as_percent_of_the_mean_size": 12.3, "mean_absolute_difference_in_changes_between_members_as_percent_of_their_mean_size": 40.0}, "r²SCAN-D4 against ωB97M-V": {"on_each_member's_sign": {"agree": 3, "disagree": 0}, "on_each_pair's_order": {"agree": 2, "disagree": 0, "too_close_to_tell": 1}, "mean_difference": -0.09, "mean_absolute_difference_as_percent_of_the_mean_size": 15.7, "mean_absolute_difference_in_changes_between_members_as_percent_of_their_mean_size": 51.7}, "B2GP-PLYP-D3(BJ) against ωB97M-V": {"on_each_member's_sign": {"agree": 3, "disagree": 0}, "on_each_pair's_order": {"agree": 3, "disagree": 0}, "mean_difference": -0.0367, "mean_absolute_difference_as_percent_of_the_mean_size": 2.8, "mean_absolute_difference_in_changes_between_members_as_percent_of_their_mean_size": 10.8}, "CCSD(T) against ωB97M-V": {"on_each_member's_sign": {"agree": 3, "disagree": 0}, "on_each_pair's_order": {"agree": 3, "disagree": 0}, "mean_difference": 0.05, "mean_absolute_difference_as_percent_of_the_mean_size": 6.7, "mean_absolute_difference_in_changes_between_members_as_percent_of_their_mean_size": 16.7}}}, {"quantity": "the peak of the total cross section for ionisation by electrons, in Å²", "methods_and_checks": ["The binary-encounter-Bethe (BEB) model, on PySCF's Hartree–Fock orbitals with its threshold moved to DFT's ionisation energy, or on G₀W₀'s levels from ωB97X-D3(BJ). Both have core potentials beyond Ne. On 1 measured peak cross section of a transition metal's compound, BEB on Hartree–Fock's levels is off by 0.30 Å² (2.0%), but that is too few to judge."], "members": [{"member": "WF2", "note": "The methods disagree on the spin of WF2: the singlet is lower in r²SCAN-D4, by up to 0.13 eV. The relaxed WF2 is taken as the triplet in every method. The methods disagree on the spin of WF2: the quintet is lower in r²SCAN-D4, by up to 0.09 eV. The relaxed WF2 is taken as the triplet in every method.", "BEB on Hartree–Fock's levels": 6.32, "BEB on G₀W₀'s levels": 7.74}, {"member": "WFCl", "note": "The methods disagree on the spin of WFCl: the quintet is lower in PBE0-D3(BJ) and r²SCAN-D4, by up to 0.44 eV. The relaxed WFCl is taken as the triplet in every method. The methods disagree on the spin of WFCl: the singlet is lower in r²SCAN-D4, by up to 0.13 eV. The relaxed WFCl is taken as the triplet in every method.", "BEB on Hartree–Fock's levels": 8.47, "BEB on G₀W₀'s levels": 10.0}, {"member": "WCl2", "note": "The triplet of WCl2 lies too close to its quintet to be sure of its spin.", "BEB on Hartree–Fock's levels": 11.3, "BEB on G₀W₀'s levels": 13.0}], "agreement": {"BEB on G₀W₀'s levels against BEB on Hartree–Fock's levels": {"on_each_member's_sign": {"agree": 3, "disagree": 0}, "on_each_pair's_order": {"agree": 3, "disagree": 0}, "mean_difference": 1.55, "mean_absolute_difference_as_percent_of_the_mean_size": 17.8, "mean_absolute_difference_in_changes_between_members_as_percent_of_their_mean_size": 5.6}}}, {"quantity": "the mean static electronic polarisability, in Å³", "methods_and_checks": ["ωB97M-V without its VV10 term, in PySCF, with all electrons in x2c-TZVPPall and diffuse functions. The polarisability is the electronic part alone, from the dipole in small static fields. The check that follows covers only the members that are marked as within it. On 16 measured polarisabilities (of hydrides, halides, three metallocenes and OsO4), ωB97M-V is off by a mean of 0.31 Å³ (3.6%), which passes the limit of 6% that was set beforehand, as do its trends."], "members": [{"member": "WF2", "note": "The methods disagree on the spin of WF2: the singlet is lower in r²SCAN-D4, by up to 0.13 eV. The relaxed WF2 is taken as the triplet in every method. The methods disagree on the spin of WF2: the quintet is lower in r²SCAN-D4, by up to 0.09 eV. The relaxed WF2 is taken as the triplet in every method.", "ωB97M-V": 7.38}, {"member": "WFCl", "note": "The methods disagree on the spin of WFCl: the quintet is lower in PBE0-D3(BJ) and r²SCAN-D4, by up to 0.44 eV. The relaxed WFCl is taken as the triplet in every method. The methods disagree on the spin of WFCl: the singlet is lower in r²SCAN-D4, by up to 0.13 eV. The relaxed WFCl is taken as the triplet in every method.", "ωB97M-V": 9.14}, {"member": "WCl2", "note": "The triplet of WCl2 lies too close to its quintet to be sure of its spin.", "ωB97M-V": 10.9}]}]}